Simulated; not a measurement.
{"formula": "KDyS2", "space_group": "R-3m", "property": "point defect", "of": {"defect": "interstitial H"}, "method": {"name": "DD-RSH-CAM supercell at one k-point, with the atoms held where r²SCAN+rVV10 left them after a search in PBEsol, and corrected for its size", "program": "VASP 6.6.1, with our DFT code for the band gap and the permittivities, and pydefect 0.10.1 for the correction", "known_error": "Hydrogen's levels were 0.13 eV from measured ones on average in eight semiconductors, though in wide gaps it came out deep where a shallow state is also seen."}, "notes": ["Charges from +1 to −1 were calculated, in a supercell of 48 atoms whose images lie 11.1 Å apart. There, at one mean-value k-point, away from Γ, VASP relaxed ten defect structures with PBEsol, and then, with r²SCAN+rVV10, the best at each charge that the defect held. A relaxation stops, often at its first step in the second functional, once it is predicted to gain under 4 meV more in the first or 8 meV in the second, and that gain is counted. One that runs out of steps may have up to 50 meV left. The size correction (after Kumagai and Oba) uses a static permittivity of 6.9 to 13.2 by axis.", "Only its likeliest places were calculated, so a lower one may have been missed. Only the nearest neighbours are listed, so longer bonds may be left out.", "The remaining notes are on the crystal's structure and ground state.", "Dy is calculated as trivalent, with its 4f electrons held in the core, so their moment and levels are left out. Its PAW file is pslibrary's, regenerated with an added f projector that was set by agreement with VASP.", "The gap in r²SCAN+rVV10 is usually too narrow, but the 4f levels that are left out, above all Pr's and Tb's, can really lie inside a wide gap, and make the real one narrower still."], "caution": "The crystal's structure or ground state is in some doubt; see the notes after the results.", "structure": {"cell": {"a": 4.016, "c": 21.791}, "sites": [["K", "3a", 0, 0, 0], ["Dy", "3b", 0, 0, 0.5], ["S", "6c", 0, 0, 0.2347]], "relaxed_in": "r²SCAN+rVV10", "starting_structure": "a measured one from the Crystallography Open Database"}, "values": {"host_band_gap_eV": 3.97, "stable_charges": [1, -1], "transition_levels": [{"charges": "+1/-1", "above_valence_band_eV": 2.65, "below_conduction_band_eV": 1.31}]}, "ground_state": {"method": "r²SCAN+rVV10", "program": "our DFT code", "energy_above_hull_meV_per_atom": 0, "magnetic_order_without_4f_moments": "none"}, "notes_on_the_results": {"notes": ["VASP then ran DD-RSH-CAM on four of the defect's structures and on the perfect cell, with the atoms held. Those are the states that were stable in r²SCAN or might become so, and the hybrid hasn't tested any other charge. The valence-band top is the perfect cell's highest level, moved by r²SCAN's step from its k-point to the true top, and the gap of 4.0 eV is DD-RSH-CAM's by our DFT code. The 4f electrons of Dy are held in the core, so any band edge, level or trapping that they would bring is left out. DD-RSH-CAM's share of exact exchange falls from 100% at short range to 22% at long range, which is the inverse of the crystal's electronic permittivity, and is half way between at 0.4 Å.", "As the Fermi level rises through the gap, the defect's charge goes from +1 to −1. (+1/−1) lies 2.65 eV above the valence-band top and 1.31 eV below the conduction-band bottom. It takes more than one electron at once (negative U), and there the charge 0 lies 0.69 eV higher.", "Counting from the valence-band top, the study from r²SCAN+rVV10's energies, in HSE06's gap of 3.2 eV, has (+1/−1) at 2.07 eV. That puts (+1/−1) 1.15 eV below HSE06's conduction-band bottom.", "At a charge of +1, it has 1 S at 1.38 Å. At a charge of −1, it has 3 Dy at 2.22 Å and 4 S at 2.50 to 2.62 Å.", "The remaining notes are on the crystal's structure and ground state.", "Learned potentials relaxed some other structures of this formula and put them higher, and DFT didn't calculate them, so one may still be lower."]}, "run_times": {"this_property": ["Our DFT code, r²SCAN DFPT permittivity and Born charges with their ground state (4 atoms, 108 k-points, 256-point k-mesh for the field's response in a reduced basis, 400-point k-mesh for the sum of the electric susceptibility): 89 s on 4 vCPUs (AMD EPYC).", "Our DFT code, RPA@r²SCAN dielectric matrix at one q-point with its ground state (4 atoms, 4 k-points, 911 empty bands, 150 eV screening cutoff): 4 s on 16 vCPUs (AMD EPYC).", "Our DFT code, DD-RSH-CAM single point (4 atoms, 108 k-points): 16 s on 16 vCPUs (Intel Xeon).", "Our DFT code, r²SCAN single point, 2 runs (4 atoms): 6 s (108 k-points) and 8 s (400 k-points) on 4 vCPUs (AMD EPYC).", "Our DFT code, r²SCAN single point with band energies, 3 runs (4 atoms): from 6 s (108 k-points, bands at 8 k-points) to 8 s (108 k-points, bands at 68 k-points) on 4 vCPUs (AMD EPYC), summing to 20 s.", "Our DFT code, HSE06 single point (4 atoms, 108 k-points): 11 s on 16 vCPUs (AMD EPYC).", "Our DFT code, r²SCAN DFPT Γ-point phonons, permittivity and Born charges with their ground state (4 atoms, 108 k-points, 256-point k-mesh for the field's response in a reduced basis, 400-point k-mesh for the sum of the electric susceptibility): 2.8 min on 4 vCPUs (AMD EPYC).", "pydefect, finite-size charge corrections, 16 runs: 2 to 3 s each on 4 vCPUs (AMD EPYC), summing to 34 s.", "Its runs, timed or not, include those on the perfect crystal, and the semilocal search for the defect's structures."]}}